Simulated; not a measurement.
{"formula": "MgAl2Si2", "space_group": "P-3m1", "property": "surface energy and work function", "of": {"face": "(1 0 -1 1)", "termination": "Al, with Si at 0.66 Å beneath it as cut"}, "method": {"name": "r²SCAN on a slab", "program": "dft", "known_error": "In our r²SCAN tests, work functions were 0.2 eV too low on average and up to 0.7 (37 faces of 16 crystals), and five elements' mean surface energies within 21% of measurement; compounds' are untested."}, "notes": ["The surface stress is rough: in our test on one face of a metal, it went from 0.8 to 1.9 N/m with the mesh and the thickness.", "The cut breaks 6.5 Al–Si (2.48 Å), 6.5 Mg–Si (2.86 Å) and 3.3 Al–Al (2.95 Å) bonds per nm², besides 13.1 Mg–Al (3.39 Å) contacts, for the two new faces together.", "The slab is bare and stoichiometric. A learned potential (PET-OMat) chose its cut and starting positions, from which r²SCAN relaxed it. A reconstruction may have been missed, and no other thickness was tried."], "values": {"surface_energy_J_per_m2": 0.71, "work_function_eV": 3.86, "tensile_surface_stress_averaged_over_directions_N_per_m": 0.7, "outer_atoms_move_out_from_slab_middle_A": {"Al": -0.28}}, "structure": {"cell": {"a": 4.065, "c": 6.668}, "sites": [["Mg", "1a", 0, 0, 0], ["Al", "2d", "1/3", "2/3", 0.3661], ["Si", "2d", "1/3", "2/3", 0.7543]], "relaxed_in": "r²SCAN", "starting_structure": "a calculated one from the Materials Project", "slab": {"atoms": 25, "thickness_A": 15.6, "surface_cell": {"a": 4.06, "b": 7.81, "gamma": 74.9}}}, "ground_state": {"method": "r²SCAN", "program": "dft", "energy_above_hull_meV_per_atom": 38, "magnetic_order": "none"}, "run_times": {"this_property": ["The learned potential PET-OMat, first guess at the structure, which DFT may not use (5 atoms): 8 s on 4 vCPUs (AMD EPYC).", "The learned potential PET-OMat, screening and relaxations of candidate slabs, 3 runs (at most 112 atoms): from 45 s (1 face) to 6.8 min (12 faces) on 16 vCPUs, summing to 8.4 min.", "r²SCAN relaxation in a fixed cell, 4 runs (cell with vacuum): from 18 s (20 atoms, 54 k-points, 6 steps) to 32 s (40 atoms, 30 k-points, 5 steps) on 16 vCPUs (AMD EPYC), summing to 92 s.", "r²SCAN single point, 6 runs: from 18 s (20 atoms, 112 k-points, cell with vacuum) to 27 s (40 atoms, 63 k-points, cell with vacuum) on 16 vCPUs, summing to 2.4 min.", "r²SCAN single point, 2 runs (5 atoms): 37 s (2,058 k-points) and 47 s (2,394 k-points) on 4 vCPUs (AMD EPYC).", "Together these used 3.4 vCPU-hours.", "These runs were for 4 cuts of its faces together."]}}